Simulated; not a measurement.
{"formula": "Na14Mg2Te9", "space_group": "P-3", "property": "point defect", "of": {"defect": "Li on Mg's site"}, "method": {"name": "r²SCAN+rVV10 supercell at one k-point, searched from several starting structures in PBEsol, corrected for its size, and set against HSE06's band edges", "program": "VASP 6.6.1, with our DFT code for the band edges and the permittivity, and pydefect 0.10.1 for the correction", "known_error": "Twenty-four acceptors' levels were 0.26 eV from measured ones on average, and mostly too deep, and localised holes were up to 0.8 eV too deep; formation energies were 0.5 eV off for Schottky and Frenkel pairs, nearly all in halides, and a like calculation of neutral oxygen vacancies was 0.8 eV off."}, "notes": ["Charges from +3 to −1 were calculated, in a supercell of 75 atoms whose images lie 15.1 Å apart. There, at one mean-value k-point, away from Γ, VASP relaxed 16 defect structures with PBEsol, and then, with r²SCAN+rVV10, the best at each charge that the defect held. A relaxation stops, often at its first step in the second functional, once it is predicted to gain under 4 meV more in the first or 8 meV in the second, and that gain is counted. One that runs out of steps may have up to 50 meV left. The size correction (after Kumagai and Oba) uses a static permittivity of 6.5 to 6.7 by axis.", "The remaining notes are on the crystal's structure and ground state.", "The gap in r²SCAN+rVV10 is typically 20 to 30% too narrow, by our tests.", "With spin–orbit coupling a gap in r²SCAN+rVV10 is usually too narrow, so it needn't be nearer the real one than the gap without."], "caution": "Some of these results are doubtful; see the notes after them.", "structure": {"cell": {"a": 8.786, "c": 12.303}, "sites": [["Na", "2c", 0, 0, 0.251], ["Na", "6g", 0.0241, 0.3498, 0.0891], ["Na", "6g", 0.0538, 0.682, 0.4078], ["Mg", "2d", "1/3", "2/3", 0.7422], ["Te", "1a", 0, 0, 0], ["Te", "2d", "1/3", "2/3", 0.9715], ["Te", "6g", 0.0465, 0.6938, 0.6629]], "relaxed_in": "r²SCAN+rVV10", "starting_structure": "a calculated one from the Alexandria database"}, "values": {"host_band_gap_eV": 3.03, "stable_charges": [0, -1], "further_charges_may_be_stable": true, "transition_levels": [{"charges": "0/-1", "above_valence_band_eV": 1.09, "below_conduction_band_eV": 1.94, "kind": "hole localised at the defect"}], "formation_energy_with_fermi_level_at_valence_band_top_eV": {"+1": 0.89, "0": 0.83, "-1": 1.92}, "formation_energy_with_fermi_level_in_mid_gap_eV": 0.41, "growth_for_these_energies": {"favours_the_defect": "most", "chemical_potentials_from_elements_at_0_K_eV": {"Li": -1.8, "Mg": -2.04}, "in_equilibrium_with": ["the phases into which the crystal would decompose, in its place", "solid Na₂Te from the Materials Project", "solid Na₆MgTe₄ (structure by analogy)", "solid NaTe₃ from the Materials Project", "solid NaLiTe from the Materials Project"]}, "unpaired_electrons": {"0": 1, "-1": 0}, "capture_of_a_carrier": {"charge_before": 0, "captures": "electron", "zero_phonon_line_eV": 1.94, "relaxation_energy_eV": 0.57, "mean_phonon_energy_meV": 22, "huang_rhys_factor": 26.1, "classical_barrier_to_nonradiative_capture_eV": 0.83, "emission_peak_if_radiative_eV": 1.37, "emission_width_at_300_K_eV": 0.42}}, "ground_state": {"method": "r²SCAN+rVV10", "program": "our DFT code", "energy_above_hull_meV_per_atom": 7, "magnetic_order": "none"}, "notes_on_the_results": {"notes": ["Aligned by the mean electrostatic potential, HSE06's valence-band top lies 0.27 eV below r²SCAN+rVV10's, and its conduction-band bottom 0.04 eV above r²SCAN+rVV10's, whose gap is 2.72 eV with the supercell's settings. These values leave out spin–orbit coupling, which narrows the ground state's gap by 0.23 eV. Unless it is said below, a deep level stays put while those edges move, so its depth changes by that edge's shift.", "At the level (0/−1) the hole is localised on a single Te (one with 1 Li and 6 Na neighbours). Its energy is taken from the orbital that it empties, in the distorted cell with that orbital filled, since r²SCAN would spread it out, and moves with the valence-band top from r²SCAN to HSE06. It isn't known whether the defect can turn positive, since no starting structure put a second hole into the first one's distortion.", "At a charge of −1, it has 4 Te at 2.86 to 2.89 Å, where Mg had 4 Te at 2.82 Å. At a charge of 0 the defect has the localised hole. 77% of its orbital is on one Te. The Te's bond to Li, of 2.89 Å, lengthens by 0.56 Å, and its 6 bonds to Na, of 3.03 to 3.10 Å, lengthen by between 0.13 and 0.16 Å.", "At a charge of +1 it or the atoms near it can rearrange, but the best such structure that was found misses being stable by 0.06 eV where it comes nearest: it has 4 Te at 2.66 to 2.83 Å and 1 Na at 3.18 Å, where Mg had 4 Te at 2.82 Å, and lies 0.7 Å off the site, and 2 Te atoms have moved 0.8 to 1.0 Å off their sites, and two Te have formed a bond of 2.87 Å.", "These energies put the crystal 7 meV per atom above its competing phases of other formulas, which is within the functional's error, so it is taken as level with them, which narrows the chemical potentials' range or fixes them.", "At a charge of 0 the defect can capture an electron from the conduction-band bottom, which frees 1.94 eV. The atoms then move, by 3.3 amu^½ Å in mass-weighted distance, and give 0.57 eV to phonons, so the emission peaks at 1.37 eV. Of that relaxation, 0.16 eV is the correction for the cell's size, mostly for the ions' polarisation beyond it. The motion and its forces are only those within the cell. By the forces that set off that motion, the phonons' mean energy is 22 meV, and so the Huang–Rhys factor is 26. That makes the band 0.26 eV wide at half its height in the cold, and 0.42 eV at 300 K. The two states' parabolas cross 0.83 eV up, which is the classical barrier to capture without light. Any error in HSE06's gap passes into these energies. Stiff modes rule the phonons' mean energy, so the Huang–Rhys factor is a lower bound. In our tests in GaN, this method's emission peaks were 0.15 to 0.9 eV too low.", "By this method a hole also traps itself in the perfect crystal, by 0.22 eV, so no more than the rest of its depth binds it to the defect.", "With the Fermi level less than 1.11 eV below the conduction-band bottom its energy is below zero, so it would form until it had pushed the Fermi level back.", "Only the nearest neighbours are listed, so longer bonds may be left out. HSE06 often makes so wide a gap too narrow, by a few tenths of an eV or, in the widest, by over 2 eV, so levels may lie further from one edge or both than is given, and one just inside the true gap may be missed. The edges' error also passes into the formation energies of charged states, and of those with a shallow or localised carrier.", "The remaining notes are on the crystal's structure and ground state.", "The ground state's band edges weren't searched for again with spin–orbit coupling, so its gap with that may be too wide."]}, "run_times": {"this_property": ["Our DFT code, r²SCAN single point (25 atoms, 18 k-points): 22 s on 4 vCPUs (Intel Xeon).", "Our DFT code, r²SCAN single point (25 atoms, 48 k-points): 14 s on 16 vCPUs (Intel Xeon).", "Our DFT code, r²SCAN single point with band energies, 3 runs (25 atoms): from 15 s (24 k-points, bands at 4 k-points) to 28 s (18 k-points, bands at 37 k-points) on 16 vCPUs (Intel Xeon), summing to 67 s.", "Our DFT code, HSE06 single point with band energies (25 atoms, 18 k-points, bands at 2 k-points): 3.5 min on 32 vCPUs (Intel Xeon).", "Our DFT code, r²SCAN DFPT Γ-point phonons, permittivity and Born charges with their ground state (25 atoms, 18 k-points, further k-points of its own for the field's response): 3.1 min on 16 vCPUs (Intel Xeon).", "pydefect, finite-size charge corrections, 23 runs: 2 to 4 s each on 4 vCPUs, summing to 51 s.", "Its runs, timed or not, include those on the perfect crystal, and any on an element, but not those behind its hull of competing phases."]}}